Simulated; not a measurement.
{"formula": "Mn(HSO4)2·H2O", "space_group": "P2_1/c", "property": "band gap", "method": {"name": "HSE06, without phonons or spin–orbit coupling", "program": "dft"}, "notes": ["Excitations within a partly filled d shell can absorb light far below this gap.", "Coordinates of k are in the reciprocal axes of the conventional cell.", "The remaining notes are on the crystal's structure and ground state.", "r²SCAN+U+rVV10 can choose the wrong magnetic order, or give one to a crystal that really has none."], "caution": "The crystal's structure or ground state is in some doubt; see the notes after the results.", "structure": {"cell": {"a": 8.571, "b": 4.964, "c": 16.204, "beta": 110.28}, "sites": [["Mn", "4e", 0.2421, 0.2517, 0.4895], ["H", "4e", 0.1583, 0.0638, 0.7366], ["H", "4e", 0.1935, 0.615, 0.7451], ["H", "4e", 0.3087, 0.7227, 0.3245], ["H", "4e", 0.4151, 0.7361, 0.2253], ["S", "4e", -0.0031, 0.7436, 0.8835], ["S", "4e", 0.4721, 0.7399, 0.1063], ["O", "4e", 0.0308, 0.0292, 0.9013], ["O", "4e", 0.0965, 0.2395, 0.7189], ["O", "4e", 0.1162, 0.1273, 0.577], ["O", "4e", 0.1486, 0.584, 0.9011], ["O", "4e", 0.2609, 0.7222, 0.2605], ["O", "4e", 0.3168, 0.6132, 0.5667], ["O", "4e", 0.385, 0.132, 0.9074], ["O", "4e", 0.4571, 0.0447, 0.5808], ["O", "4e", 0.4829, 0.247, 0.7923]], "relaxed_in": "r²SCAN+U+rVV10 (U = 1.7 eV on Mn)", "starting_structure": "a calculated one from the Materials Project"}, "values": {"band_gap_eV": 6.22, "gap_type": "indirect", "valence_top_at": "zone-boundary point k = (0, 0.5, 0.5)", "conduction_bottom_at": "Γ", "least_direct_gap_eV": 6.32, "least_direct_gap_at": "Γ", "sizes_of_the_largest_moments_within_atomic_spheres_μB": {"Mn": 4.3}}, "ground_state": {"method": "r²SCAN+U+rVV10", "program": "dft", "energy_above_hull_meV_per_atom": 0, "band_gap_eV": 5.01, "magnetic_order": "antiferromagnetic", "kind_of_order_is_decided_in_this_method": false}, "notes_on_the_results": {"notes": ["The remaining notes are on the crystal's structure and ground state.", "The magnetic order is undecided, since the lowest states are too close to rank with confidence.", "The gap depends on the order: in r²SCAN+U+rVV10 and on the same k-points, another state, with a net moment of 2.5 μB per formula unit, has a gap that is 0.17 eV narrower."], "on_the_method": {"known_error": "We have no test on such salts of divalent manganese, and in our tests on ten ionic halides without moments, to which it gave 4 to 6 eV, HSE06 was 1.1 to 2.6 eV narrower than the measured band gap."}}, "run_times": {"this_property": ["HSE06 single point with band energies (64 atoms, 8 k-points, bands at 5 k-points, spin-polarised): 2.1 min on 16 vCPUs (AMD EPYC)."]}}